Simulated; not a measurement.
{"formula": "Ag5In2F12", "space_group": "C2/m", "property": "electric field gradients and quadrupole couplings", "method": {"name": "r²SCAN", "program": "dft", "known_error": "In our tests on 74 crystals, none a known magnet or with a U, 83 quadrupole couplings lay typically 10% from the measured ones, but small ones can be far off, and in four salts with nearly degenerate d orbitals Fe's Mössbauer splittings were mostly 1.6 to 3 times too large."}, "notes": ["The gradients are for atoms at rest. Vzz is the tensor's principal value of largest size. A coupling is the size of eQVzz/h, for the isotope's tabulated quadrupole moment Q (Stone, IAEA, INDC(NDS)-0833, 2021). A site's number counts its element's sites in the structure's order.", "Spin–orbit coupling is left out, which can move the gradients at and beside In. In our tests it moved some heavy elements' by next to nothing, and Bi's in Bi₂Se₃ by over half.", "The gradients are those of the magnetic state, whose order, uneven filling of the orbitals or slight distortion can give a site a gradient or an asymmetry that the structure's symmetry forbids. Where it makes a site's atoms differ, the largest is given. An NQR line leaves out the hyperfine field of that order, which would split it.", "The remaining notes are on the crystal's structure and ground state.", "r²SCAN can choose the wrong magnetic order, or give one to a crystal that really has none."], "caution": "Some of these results are doubtful; see the notes after them.", "values": {"sites": {"Ag1": {"Vzz_1e21_V_per_m2": -6.23, "asymmetry": 0.63}, "Ag2": {"Vzz_1e21_V_per_m2": 3.35, "asymmetry": 0.73}, "Ag3": {"Vzz_1e21_V_per_m2": 6.67, "asymmetry": 0.91}, "In": {"Vzz_1e21_V_per_m2": -8.23, "asymmetry": 0.27, "Vzz_axis": "at 14° to its shortest bond (to F)", "isotope": "115In", "quadrupole_coupling_size_MHz": 154, "highest_NQR_line_MHz": 25.4}, "F1": {"Vzz_1e21_V_per_m2": -4.24, "asymmetry": 0.43}, "F2": {"Vzz_1e21_V_per_m2": -3.29, "asymmetry": 0.76}, "F3": {"Vzz_1e21_V_per_m2": 9.41, "asymmetry": 0.53}, "F4": {"Vzz_1e21_V_per_m2": 5.74, "asymmetry": 0.35}}}, "structure": {"cell": {"a": 12.411, "b": 7.518, "c": 6.513, "beta": 119.65}, "sites": [["Ag", "2a", 0, 0, 0], ["Ag", "4i", 0.2681, 0, 0.5256], ["Ag", "4i", 0.3004, 0, 0.973], ["In", "4h", 0, 0.25, 0.5], ["F", "4i", 0.0927, 0, 0.6935], ["F", "4i", 0.494, 0, 0.6878], ["F", "8j", 0.0798, 0.1879, 0.2745], ["F", "8j", 0.1885, 0.3039, 0.726]], "relaxed_in": "r²SCAN", "starting_structure": "a calculated one from the Alexandria database"}, "ground_state": {"method": "r²SCAN", "program": "dft", "energy_above_hull_meV_per_atom": 57, "magnetic_order": "ferromagnetic", "kind_of_order_is_decided_in_this_method": false}, "notes_on_the_results": {"notes": ["By Löwdin's projections, In's p orbital along the axis of Vzz holds 0.36 electrons, and the two across it 0.34 each on average. These counts move charge from anions to cations, so they compare only between sites with like neighbours, and to about 0.03 electron. In our tests an imbalance of under 0.2 electron followed the gradient poorly.", "Where the asymmetry is near 1, Vzz's sign and axis say little.", "The remaining notes are on the crystal's structure and ground state.", "The magnetic order is undecided, since the lowest states are too close to rank with confidence.", "Without a U, the gap in r²SCAN of a compound with moments on an open d shell can be several times too narrow."]}, "run_times": {"this_property": ["r²SCAN single point with electric field gradients (19 atoms, 144 k-points, spin-polarised): 16 s on 16 vCPUs (AMD EPYC).", "r²SCAN single point (19 atoms, 144 k-points, spin-polarised): 34 s on 16 vCPUs (AMD EPYC).", "Together these used 13 vCPU-minutes."]}}